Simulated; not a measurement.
{"formula": "KS2O3", "space_group": "Cc", "property": "point defect", "of": {"defect": "S vacancy", "site": ["S", "4a", 0.3783, 0.1429, 0.8372]}, "method": {"name": "DD-RSH-CAM supercell at one k-point, with the atoms held where r²SCAN left them after a search in PBEsol, and corrected for its size", "program": "VASP 6.6.1, with our DFT code for the band gap and the permittivities, and pydefect 0.10.1 for the correction", "known_error": "Seven anion vacancies' levels were 0.2 eV from measured ones on average."}, "notes": ["The remaining notes are on the crystal's structure and ground state.", "The gap in r²SCAN is typically 20 to 30% too narrow, by our tests."], "caution": "Some of these results are doubtful; see the notes after them.", "structure": {"cell": {"a": 22.225, "b": 8.005, "c": 10.137, "beta": 102.48}, "sites": [["K", "4a", 0, 0.0725, 0], ["K", "4a", 0.1551, 0.4118, 0.0613], ["K", "4a", 0.2053, 0.1151, 0.6763], ["K", "4a", 0.2918, 0.3453, 0.3906], ["S", "4a", 0.0099, 0.4468, 0.1759], ["S", "4a", 0.0319, 0.3104, 0.3458], ["S", "4a", 0.0551, 0.3165, 0.7326], ["S", "4a", 0.1188, 0.1941, 0.3451], ["S", "4a", 0.2727, 0.1699, 0.0069], ["S", "4a", 0.3639, 0.3707, 0.7187], ["S", "4a", 0.3688, 0.2108, 0.023], ["S", "4a", 0.3783, 0.1429, 0.8372], ["O", "4a", 0.0136, 0.1993, 0.6497], ["O", "4a", 0.0585, 0.3012, 0.877], ["O", "4a", 0.1153, 0.3315, 0.6979], ["O", "4a", 0.1162, 0.058, 0.4388], ["O", "4a", 0.1179, 0.1438, 0.2062], ["O", "4a", 0.1674, 0.3167, 0.3959], ["O", "4a", 0.2405, 0.299, 0.9168], ["O", "4a", 0.2595, 0.0012, 0.9537], ["O", "4a", 0.2656, 0.1891, 0.1463], ["O", "4a", 0.2972, 0.3908, 0.6711], ["O", "4a", 0.3917, 0.5041, 0.8089], ["O", "4a", 0.395, 0.3293, 0.6102]], "relaxed_in": "r²SCAN", "starting_structure": "a measured one from the Crystallography Open Database"}, "values": {"host_band_gap_eV": 7.41, "stable_charges": [0, -1, -2], "further_charges_may_be_stable": true, "transition_levels": [{"charges": "0/-1", "above_valence_band_eV": 5.48, "below_conduction_band_eV": 1.94}, {"charges": "-1/-2", "above_valence_band_eV": 5.48, "below_conduction_band_eV": 1.93}]}, "ground_state": {"method": "r²SCAN", "program": "our DFT code", "energy_above_hull_meV_per_atom": 39, "magnetic_order": "none"}, "notes_on_the_results": {"notes": ["Charges from +2 to −2 were calculated, in a supercell of 96 atoms whose images lie 11.8 Å apart. There, at one mean-value k-point, away from Γ, VASP relaxed 18 defect structures with PBEsol, and then, with r²SCAN, the best at each charge that the defect held. A relaxation stops, often at its first step in the second functional, once it is predicted to gain under 4 meV more in the first or 8 meV in the second, and that gain is counted. One that runs out of steps may have up to 50 meV left. The size correction (after Kumagai and Oba) uses a static permittivity taken as 5.4 to 6.0 by axis. In our DFT code's perturbation theory with r²SCAN a polar vibration is too near zero in frequency to fix the permittivity, and that vibration is taken as real and very soft. Of three sites it is on the one that is lowest at a charge of 0, by 5.15 and 5.28 eV in PBEsol. Its other charges were started only there, and on another site its levels may differ. Of the eight sites that S has, only three were calculated.", "VASP then ran DD-RSH-CAM on three of the defect's structures and on the perfect cell, with the atoms held. Those are the states that were stable in r²SCAN or might become so, and the hybrid hasn't tested any other charge. The valence-band top is the perfect cell's highest level, moved by r²SCAN's step from its k-point to the true top, and the gap of 7.4 eV is DD-RSH-CAM's by our DFT code. DD-RSH-CAM's share of exact exchange falls from 100% at short range to 39% at long range, which is the inverse of the crystal's electronic permittivity, and is half way between at 0.4 Å.", "As the Fermi level rises through the gap, the defect's charge seems to go from 0 to −1, then −2. (0/−1) lies 5.48 eV above the valence-band top and 1.94 eV below the conduction-band bottom. (−1/−2) lies 5.48 eV above the valence-band top and 1.93 eV below the conduction-band bottom. No positive state was found to be stable in the gap.", "Counting from the valence-band top, the study from r²SCAN's energies, in HSE06's gap of 5.1 eV, has (0/−1) at 3.64 eV; (−1/−2) at 3.79 eV. That puts (0/−1) 1.47 eV and (−1/−2) 1.32 eV below HSE06's conduction-band bottom.", "At a charge of 0, one S atom nearby moves 1.6 Å, into the empty site (so that the vacancy is then on that atom's site), and then has 2 S at 2.15 Å. At a charge of −1, with one unpaired electron and 84% of the atoms' spin on two S and two O, one S atom nearby moves 1.9 Å, into the empty site (so that the vacancy is then on that atom's site), and then has 1 S at 2.01 Å. At a charge of −2, one S atom nearby moves 2.3 Å, into the empty site (so that the vacancy is then on that atom's site), and then has 2 S at 2.12 Å.", "At a charge of −2, DD-RSH-CAM leaves a force of 1.8 eV/Å, net of any in the perfect cell, on an atom, so that state might gain up to some tenths of an eV by relaxing.", "At a charge of 0, −1 and −2 the vacancy has moved from the site that is named to a neighbouring one, which may be of another kind. Only the nearest neighbours are listed, so longer bonds may be left out.", "The study in r²SCAN has these doubts, which the hybrid hasn't tested. A separate search, for the crystal's doping limits, found this defect lower, with a formation energy at the valence-band top of 7.74 eV at a charge of −2, though perhaps on another site. So a stable charge or a level may be missing or wrong here.", "The charge −1 is stable by only 0.01 eV, which is within this method's error, so it may not be stable at all. In the study in r²SCAN, the last electron at a charge of −1 and −2 is bound hardly more deeply, if at all, than one that traps itself in the perfect crystal, which gains 2.16 eV with its self-interaction avoided. So it may belong or pass to the host, and those charges may not be stable. In our tests on nine oxides of Zn, Cd or main-group metals, DD-RSH-CAM's gap was always wider than the measured one, by 0.7 eV on average. So this gap may be too wide, and levels may lie nearer one edge or both than is given."]}, "run_times": {"this_property": ["Our DFT code, r²SCAN DFPT permittivity and Born charges with their ground state (48 atoms, 15 k-points, further k-points of its own for the field's response): 32 s on 16 vCPUs (AMD EPYC).", "Our DFT code, RPA@r²SCAN dielectric matrix at one q-point with its ground state (48 atoms, 1 k-point, 3,673 empty bands, 100 eV screening cutoff): 4.6 min on 16 vCPUs (Intel Xeon).", "Our DFT code, DD-RSH-CAM single point (48 atoms, 9 k-points): 5.2 min on 32 vCPUs (AMD EPYC).", "Our DFT code, DD-RSH-CAM's screened stand-in single point with band energies (48 atoms, 9 k-points, bands at 2 k-points): 5.3 min on 32 vCPUs (Intel Xeon).", "Our DFT code, r²SCAN single point (48 atoms, 15 k-points): 39 s on 4 vCPUs (Intel Xeon 6975P-C).", "Our DFT code, HSE06 single point with band energies (48 atoms, 9 k-points, bands at 2 k-points): 4.8 min on 32 vCPUs (Intel Xeon).", "Our DFT code, r²SCAN single point with band energies (48 atoms, 30 k-points, bands at 4 k-points): 99 s on 4 vCPUs (Intel Xeon Platinum 8259CL).", "Our DFT code, r²SCAN DFPT Γ-point phonons, permittivity and Born charges with their ground state (48 atoms, 15 k-points, further k-points of its own for the field's response): 10 s on one H100 GPU.", "pydefect, finite-size charge corrections, 16 runs: 2 to 4 s each on 4 vCPUs, summing to 39 s.", "Its runs, timed or not, include those on the perfect crystal, and the semilocal search for the defect's structures."]}}